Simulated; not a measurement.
{"material": "IrTe₂ on BP(110)", "family": "metallic compounds on III–V and II–VI semiconductors", "design": {"semiconductor": "BP", "face": "(110)", "contact": "IrTe2"}, "name": "IrTe₂ on BP(110)", "semiconductor": "BP", "semiconductor_face": "(110)", "contact": "IrTe2", "contact_structure": "relaxed from COD 9009106", "contact_space_group": "P-3m1", "spin": "none, so any magnetic order is left out", "terminating_element": null, "segregated_element": null, "method": "Periodic cells of alternating semiconductor and contact, each with two interfaces and its own orientation of the contact, which takes the strain. The learned potential PET-MAD chose each cell's endings and arrangement. Our DFT code then relaxed all but the semiconductor's middle in r²SCAN (PAW, 480 eV). A barrier joins r²SCAN's Fermi level to the bulk's HSE06 band edges through the electrostatic potential in that middle, with spin–orbit coupling in the valence edge. It and the interface energy are means of the cell's two interfaces. The interface energy is against the bulk semiconductor and the strained contact, whose strain energy is the learned potential's, at the chemical potentials given, which are in the middle of any range that is left free, and against the pure element for any added atoms. That with no reservoir has each cell at the potentials that favour it least, of those that the two crystals allow. A relaxation has settled once its forces are under 0.12 eV/Å and the next step promises under 0.03 eV, or once they are under 0.35 eV/Å and two steps have gained under 0.03 eV.", "check_against_measurements": {"summary": "This method failed its comparison with measurements on such contacts. Against 47 published barriers of cleanly laid contacts on III–V crystals, nearly all pure metals and two on an antimony-covered face, it was 0.30 eV off (root mean square), and 0.19 eV too low on average. The difference between two contacts on one crystal was 0.22 eV off, which is worse than the 0.17 eV of predicting none, though the difference between two semiconductors under one metal did beat that. These compounds, the ordered alloys and interface energies are unchecked. So these values are this method's, and aren't known to be a real contact's.", "properties": {}}, "notes": ["with one cell, the barrier is that of the arrangement found, and another search could give a different one", "every interface is clean and at 0 K; the search lets the outer 3 to 4 Å of each crystal mix, which for a reactive metal can take up most or all of the contact, as that may be only 11 Å thick", "the search is short and can miss the lowest arrangement, and the barriers have no image lowering or band bending", "the k-mesh is shifted to leave out the zone's centre, so states at a band's very edge aren't sampled; a negative barrier means that the Fermi level lies in the band, and its size is rough", "VASP supplied the band edges' small steps from the k-mesh to the true extrema, and the spin–orbit shift"], "caution": "Some of these results are doubtful; see the notes after them.", "electron_barrier_eV": 1.18, "hole_barrier_eV": 0.77, "hse06_band_gap_eV": 1.95, "interface_energy_J_per_m2": 1.71, "interface_energy_with_no_reservoir_J_per_m2": 2.23, "values_are": "means over the cells", "cells_without_a_result": 0, "barrier_standard_error_eV": 0.14, "barrier_standard_error_is": "from the 0.14 eV by which such a contact's cells usually scatter", "chemical_potentials_against_the_elements_eV": {"B": -0.48, "P": -0.48, "Ir": -0.46, "Te": -0.23}, "cells": [{"contact_face": "(10-10)", "contact_strains_percent": [0.1, -0.8], "area_angstrom2": 43.6, "formula": "B36Ir10P40Te16", "electron_barrier_eV": 1.18, "hole_barrier_eV": 0.77, "interface_energy_J_per_m2": 1.71, "rough_electron_barriers_at_the_semiconductors_upper_and_lower_faces_from_the_field_in_its_middle_eV": [1.05, 1.3], "k_mesh": [6, 4, 1], "largest_force_eV_per_angstrom": 0.087, "relaxation_settled": true, "thickest_mixed_layer_angstrom": 0.0, "contact_atoms": 26, "contact_atoms_over_3.6_angstrom_from_the_semiconductors": 15, "structure_from_the_learned_potential": {"lattice_angstrom": [[3.205, 4.532, 0.0], [-6.409, 4.532, 0.0], [-0.389, 2.776, 35.783]], "species": ["Te", "Te", "Te", "Te", "Ir", "Ir", "P", "P", "B", "P", "P", "B", "P", "B", "P", "B", "B", "P", "B", "P", "B", "P", "B", "P", "B", "P", "B", "P", "B", "P", "B", "P", "B", "P", "B", "P", "B", "P", "B", "P", "B", "P", "B", "P", "B", "P", "B", "P", "B", "P", "B", "P", "B", "P", "B", "P", "B", "P", "B", "P", "B", "P", "B", "P", "P", "B", "B", "P", "B", "P", "B", "P", "P", "B", "P", "B", "B", "P", "B", "P", "P", "P", "Ir", "Ir", "Te", "Te", "Te", "Te", "Ir", "Ir", "Te", "Te", "Te", "Te", "Ir", "Ir", "Te", "Te", "Te", "Te", "Ir", "Ir"], "cartesian_positions_angstrom": [[-1.083, 5.641, -12.244], [2.063, 3.324, -12.157], [-0.942, 2.041, -11.108], [-4.29, 4.627, -10.926], [-1.717, 4.391, -9.986], [1.542, 2.363, -9.604], [0.14, 3.913, -8.903], [-2.908, 7.808, -8.951], [-1.452, 6.481, -8.805], [-2.912, 2.984, -8.527], [-4.769, 5.69, -7.417], [-6.344, 4.549, -7.384], [-1.67, 1.251, -7.27], [-3.204, 4.436, -7.17], [-1.624, 5.6, -7.112], [0.013, 4.569, -7.105], [-1.624, 6.804, -5.587], [-3.229, 3.389, -5.554], [1.629, 2.24, -5.686], [-3.212, 7.969, -5.674], [-1.596, 2.283, -5.589], [0.037, 3.373, -5.601], [-3.205, 4.532, -4.006], [-1.602, 5.665, -4.006], [0.0, 0.0, -4.006], [-4.807, 5.665, -4.006], [0.0, 4.532, -4.006], [-1.602, 1.133, -4.006], [-1.602, 6.798, -2.403], [-3.205, 3.399, -2.403], [1.602, 2.266, -2.403], [-3.205, 7.931, -2.403], [-1.602, 2.266, -2.403], [0.0, 3.399, -2.403], [-3.205, 4.532, -0.801], [-1.602, 5.665, -0.801], [0.0, 0.0, -0.801], [-4.807, 5.665, -0.801], [0.0, 4.532, -0.801], [-1.602, 1.133, -0.801], [-1.602, 6.798, 0.801], [-3.205, 3.399, 0.801], [1.602, 2.266, 0.801], [-3.205, 7.931, 0.801], [-1.602, 2.266, 0.801], [0.0, 3.399, 0.801], [-3.205, 4.532, 2.403], [-1.602, 5.665, 2.403], [0.0, 0.0, 2.403], [-4.807, 5.665, 2.403], [0.0, 4.532, 2.403], [-1.602, 1.133, 2.403], [-1.602, 6.798, 4.006], [-3.205, 3.399, 4.006], [1.602, 2.266, 4.006], [-3.205, 7.931, 4.006], [-1.602, 2.266, 4.006], [0.0, 3.399, 4.006], [-3.21, 4.531, 5.615], [-1.607, 5.67, 5.638], [-0.001, -0.008, 5.627], [-4.804, 5.654, 5.599], [-0.002, 4.53, 5.598], [-1.609, 1.126, 5.599], [0.005, 3.364, 7.161], [-1.62, 2.274, 7.174], [1.603, 2.247, 7.188], [-3.204, 3.406, 7.226], [-1.595, 6.827, 7.271], [-3.224, 7.94, 7.271], [0.018, 4.446, 8.745], [-1.665, 1.212, 8.794], [-4.81, 5.627, 8.801], [-3.201, 4.542, 8.821], [-1.554, 5.573, 8.826], [-0.075, 0.072, 8.867], [1.585, 2.42, 10.116], [0.007, 3.324, 10.463], [-1.744, 2.273, 10.482], [-3.07, 3.788, 10.63], [-3.583, 8.268, 10.645], [-1.346, 5.726, 11.086], [0.882, 5.114, 11.832], [-1.75, 7.752, 11.963], [0.134, 0.738, 13.233], [-2.805, 2.736, 13.479], [-2.906, 6.417, 14.15], [0.225, 3.945, 14.276], [2.607, 4.002, 15.455], [-0.643, 6.135, 15.571], [-4.644, 3.896, 16.724], [-1.449, 1.628, 16.765], [1.781, 2.795, 17.706], [-1.491, 5.008, 17.808], [0.933, 4.983, 18.996], [-2.285, 7.284, 18.977], [0.118, 0.458, 20.178], [-3.111, 2.692, 20.181], [0.105, 3.829, 21.241], [-3.095, 6.149, 21.264], [-0.691, 6.08, 22.463], [2.493, 3.871, 22.417]]}, "structure_relaxed_in_r2scan": {"lattice_angstrom": [[3.205, 4.532, 0.0], [-6.409, 4.532, 0.0], [-0.244, 2.763, 35.731]], "species": ["Te", "Te", "Te", "Te", "Ir", "Ir", "P", "P", "B", "P", "P", "B", "P", "B", "P", "B", "B", "P", "B", "P", "B", "P", "B", "P", "B", "P", "B", "P", "B", "P", "B", "P", "B", "P", "B", "P", "B", "P", "B", "P", "B", "P", "B", "P", "B", "P", "B", "P", "B", "P", "B", "P", "B", "P", "B", "P", "B", "P", "B", "P", "B", "P", "B", "P", "P", "B", "B", "P", "B", "P", "B", "P", "P", "B", "P", "B", "B", "P", "B", "P", "P", "P", "Ir", "Ir", "Te", "Te", "Te", "Te", "Ir", "Ir", "Te", "Te", "Te", "Te", "Ir", "Ir", "Te", "Te", "Te", "Te", "Ir", "Ir"], "cartesian_positions_angstrom": [[-1.188, 5.683, -12.242], [1.982, 3.374, -12.147], [-0.96, 2.023, -11.008], [-4.305, 4.631, -10.875], [-1.764, 4.425, -9.959], [1.523, 2.396, -9.622], [0.118, 3.929, -8.911], [-2.901, 7.807, -8.938], [-1.452, 6.506, -8.78], [-2.929, 3.003, -8.522], [-4.781, 5.694, -7.408], [-6.354, 4.554, -7.38], [-1.66, 1.236, -7.244], [-3.208, 4.449, -7.167], [-1.609, 5.596, -7.106], [0.018, 4.565, -7.103], [-1.626, 6.804, -5.582], [-3.228, 3.391, -5.554], [1.624, 2.241, -5.682], [-3.215, 7.959, -5.666], [-1.596, 2.283, -5.585], [0.034, 3.372, -5.596], [-3.205, 4.532, -4.006], [-1.602, 5.665, -4.006], [0.0, 0.0, -4.006], [-4.807, 5.665, -4.006], [0.0, 4.532, -4.006], [-1.602, 1.133, -4.006], [-1.602, 6.798, -2.403], [-3.205, 3.399, -2.403], [1.602, 2.266, -2.403], [-3.205, 7.931, -2.403], [-1.602, 2.266, -2.403], [0.0, 3.399, -2.403], [-3.205, 4.532, -0.801], [-1.602, 5.665, -0.801], [0.0, 0.0, -0.801], [-4.807, 5.665, -0.801], [0.0, 4.532, -0.801], [-1.602, 1.133, -0.801], [-1.602, 6.798, 0.801], [-3.205, 3.399, 0.801], [1.602, 2.266, 0.801], [-3.205, 7.931, 0.801], [-1.602, 2.266, 0.801], [0.0, 3.399, 0.801], [-3.205, 4.532, 2.403], [-1.602, 5.665, 2.403], [0.0, 0.0, 2.403], [-4.807, 5.665, 2.403], [0.0, 4.532, 2.403], [-1.602, 1.133, 2.403], [-1.602, 6.798, 4.006], [-3.205, 3.399, 4.006], [1.602, 2.266, 4.006], [-3.205, 7.931, 4.006], [-1.602, 2.266, 4.006], [0.0, 3.399, 4.006], [-3.211, 4.532, 5.61], [-1.609, 5.673, 5.631], [-0.004, -0.007, 5.626], [-4.806, 5.657, 5.596], [-0.005, 4.533, 5.596], [-1.608, 1.13, 5.599], [0.005, 3.373, 7.164], [-1.622, 2.276, 7.174], [1.598, 2.257, 7.18], [-3.208, 3.404, 7.21], [-1.597, 6.826, 7.257], [-3.227, 7.944, 7.273], [0.021, 4.471, 8.74], [-1.659, 1.221, 8.802], [-4.805, 5.626, 8.785], [-3.202, 4.541, 8.8], [-1.566, 5.58, 8.801], [-0.076, 0.072, 8.867], [1.59, 2.439, 10.084], [0.013, 3.355, 10.449], [-1.746, 2.284, 10.491], [-3.076, 3.801, 10.608], [-3.625, 8.299, 10.674], [-1.344, 5.702, 11.098], [0.928, 5.116, 11.836], [-1.778, 7.73, 11.966], [0.191, 0.729, 13.278], [-2.81, 2.751, 13.464], [-2.9, 6.405, 14.144], [0.249, 3.97, 14.266], [2.612, 3.977, 15.482], [-0.634, 6.159, 15.559], [-4.66, 3.862, 16.733], [-1.459, 1.591, 16.757], [1.783, 2.798, 17.73], [-1.472, 5.03, 17.813], [0.936, 5.002, 18.995], [-2.273, 7.281, 18.991], [0.099, 0.442, 20.149], [-3.129, 2.678, 20.181], [0.167, 3.858, 21.271], [-3.035, 6.154, 21.298], [-0.65, 6.103, 22.509], [2.54, 3.882, 22.418]]}}], "notes_on_the_results": {"notes": ["in cell 1 the two interfaces together are rich in the semiconductor's anions, as the search could choose among a face's endings and add atoms; a real contact with fewer to draw on could have another barrier", "the search could add or remove atoms at the chemical potentials given, as if from a reservoir, and the interface energy includes what that gained; had the two crystals been their only source, with pure elements left over, the same cells would give 2.23 J/m², or less if those elements reacted in turn"]}, "run_times": ["structure search with the learned potential PET-MAD (102 atoms): 337 s on 16 vCPUs (Intel Xeon).", "r²SCAN relaxation in our DFT code (102 atoms): 77 s on 16 vCPUs (Intel Xeon).", "r²SCAN single point in our DFT code (102 atoms): 582 s on 16 vCPUs (Intel Xeon)."]}